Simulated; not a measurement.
{"formula": "Sn2O(CN2)", "space_group": "Pccn", "property": "point defect", "of": {"defect": "interstitial H"}, "method": {"name": "DD-RSH-CAM supercell at one k-point, with the atoms held where r²SCAN left them after a search in PBEsol, and corrected for its size", "program": "VASP 6.6.1, with our DFT code for the band gap and the permittivities, and pydefect 0.10.1 for the correction", "known_error": "Hydrogen's levels were 0.13 eV from measured ones on average in eight semiconductors."}, "notes": ["Charges from +1 to −1 were calculated, in a supercell of 96 atoms whose images lie 11.1 Å apart. There, at one mean-value k-point, away from Γ, VASP relaxed twelve defect structures with PBEsol, and then, with r²SCAN, the best at each charge that the defect held. A relaxation stops, often at its first step in the second functional, once it is predicted to gain under 4 meV more in the first or 8 meV in the second, and that gain is counted. One that runs out of steps may have up to 50 meV left. The size correction (after Kumagai and Oba) uses a static permittivity of 12 to 69 by axis.", "VASP then ran DD-RSH-CAM on three of the defect's structures and on the perfect cell, with the atoms held. Those are the states that were stable in r²SCAN or might become so, and the hybrid hasn't tested any other charge. The valence-band top is the perfect cell's highest level, moved by r²SCAN's step from its k-point to the true top, and the gap of 2.5 eV is DD-RSH-CAM's by our DFT code. These values leave out spin–orbit coupling, which hardly changes the ground state's gap. DD-RSH-CAM's share of exact exchange falls from 100% at short range to 18% at long range, which is the inverse of the crystal's electronic permittivity, and is half way between at 0.4 Å.", "Only its likeliest places were calculated, so a lower one may have been missed. Only the nearest neighbours are listed, so longer bonds may be left out.", "In our tests on nine oxides of Zn, Cd or main-group metals, DD-RSH-CAM's gap was always wider than the measured one, by 0.7 eV on average. So this gap may be too wide, and levels may lie nearer one edge or both than is given.", "The remaining notes are on the crystal's structure and ground state.", "The gap in r²SCAN is typically 20 to 30% too narrow, by our tests."], "caution": "Some of these results are doubtful; see the notes after them.", "structure": {"cell": {"a": 5.46, "b": 13.506, "c": 5.561}, "sites": [["Sn", "8e", 0.0476, 0.1505, 0.4651], ["C", "4a", 0, 0, 0], ["O", "4c", 0.25, 0.25, 0.2504], ["N", "8e", 0.1231, 0.0665, 0.0874]], "relaxed_in": "r²SCAN", "starting_structure": "a calculated one from the Materials Cloud three-dimensional crystals database, as copied in the data set Massive Atomic Diversity"}, "values": {"host_band_gap_eV": 2.47, "stable_charges": [1, -1], "transition_levels": [{"charges": "+1/-1", "above_valence_band_eV": 1.49, "below_conduction_band_eV": 0.98}]}, "ground_state": {"method": "r²SCAN", "program": "our DFT code", "energy_above_hull_meV_per_atom": 78, "magnetic_order": "none"}, "notes_on_the_results": {"notes": ["As the Fermi level rises through the gap, the defect's charge goes from +1 to −1. (+1/−1) lies 1.49 eV above the valence-band top and 0.98 eV below the conduction-band bottom. It takes more than one electron at once (negative U), and there the charge 0 lies 0.65 eV higher.", "Counting from the valence-band top, the study from r²SCAN's energies, in HSE06's gap of 2.0 eV, has (+1/−1) at 1.07 eV. That puts (+1/−1) 0.93 eV below HSE06's conduction-band bottom.", "At a charge of +1, it has 1 N at 1.02 Å. At a charge of −1, it has 2 Sn at 2.07 Å.", "At a charge of +1, DD-RSH-CAM leaves a force of 0.8 eV/Å, net of any in the perfect cell, on an atom, so that state might gain up to some tenths of an eV by relaxing."]}, "run_times": {"this_property": ["Our DFT code, r²SCAN DFPT permittivity and Born charges with their ground state (24 atoms, 40 k-points, further k-points of its own for the field's response): 41 s on 16 vCPUs (AMD EPYC).", "Our DFT code, RPA@r²SCAN dielectric matrix at one q-point with its ground state (24 atoms, 2 k-points, 1,711 empty bands, 150 eV screening cutoff): 64 s on 16 vCPUs (AMD EPYC).", "Our DFT code, DD-RSH-CAM single point (24 atoms, 24 k-points): 2.4 min on 16 vCPUs (AMD EPYC).", "Our DFT code, DD-RSH-CAM's screened stand-in single point with band energies (24 atoms, 24 k-points, bands at 3 k-points): 3.5 min on 16 vCPUs (AMD EPYC).", "Our DFT code, r²SCAN single point (24 atoms, 24 k-points): 17 s on 4 vCPUs (AMD EPYC).", "Our DFT code, HSE06 single point with band energies (24 atoms, 24 k-points, bands at 3 k-points): 3.6 min on 16 vCPUs (AMD EPYC).", "Our DFT code, r²SCAN single point with band energies (24 atoms, 64 k-points, bands at 4 k-points): 27 s on 4 vCPUs (AMD EPYC).", "Our DFT code, r²SCAN DFPT Γ-point phonons, permittivity and Born charges with their ground state (24 atoms, 40 k-points, further k-points of its own for the field's response): 1.8 min on 16 vCPUs (AMD EPYC).", "Our DFT code, r²SCAN DFPT Γ-point phonons with their ground state (24 atoms, 168 k-points): 3.5 min on 16 vCPUs (AMD EPYC).", "pydefect, finite-size charge corrections, 16 runs: 2 to 3 s each on 4 vCPUs, summing to 41 s.", "Its runs, timed or not, include those on the perfect crystal, and the semilocal search for the defect's structures."]}}